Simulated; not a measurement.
{"formula": "TiCrRh6", "space_group": "P4/mmm", "property": "plasma frequency and Fermi velocity", "method": {"name": "r²SCAN", "program": "The DFT code and BoltzTraP2 26.3.1", "known_error": "In our tests on 28 metals, its plasma frequencies missed the measured ones by 13% in the median and were mostly too high, most of all in the magnets Fe and FeSn, at 1.7 and 2.6 times the measured."}, "notes": ["BoltzTraP2 interpolated the bands from 1521 irreducible k-points. The sums over the Fermi surface are at 300 K, without spin–orbit coupling. The plasma frequency is Drude's, unscreened. All electrons are taken to have one mean free path λ, which isn't calculated. Correlations that make electrons heavier are left out.", "These are the figures of the magnetic order that is given, and can change much with that order.", "The remaining notes are on the crystal's structure and ground state.", "r²SCAN puts the magnetic metals Cr, Fe and Co too low in energy beside many of their compounds, so one that has been made can seem unstable, most of all where that element is among its competing phases.", "r²SCAN can give a metal moments that are too large, or that the real one lacks, and can choose the wrong order."], "structure": {"cell": {"a": 5.376, "c": 3.807}, "sites": [["Ti", "1a", 0, 0, 0], ["Cr", "1c", 0.5, 0.5, 0], ["Rh", "2f", 0, 0.5, 0], ["Rh", "4k", 0.2527, 0.2527, 0.5]], "relaxed_in": "r²SCAN", "starting_structure": "a calculated one from the Alexandria database"}, "values": {"plasma_frequency_eV": 4.53, "rms_fermi_velocity_1e5_m_per_s": 3.61, "resistivity_times_mean_free_path_1e-16_ohm_m2": 9.71, "lowest_plasma_frequency_eV": 3.97, "highest_plasma_frequency_eV": 4.79, "resistivity_times_mean_free_path_along_best_axis_1e-16_ohm_m2": 8.93, "resistivity_times_mean_free_path_along_worst_axis_1e-16_ohm_m2": 11.8}, "ground_state": {"method": "r²SCAN", "program": "dft", "energy_above_hull_meV_per_atom": 17, "magnetic_order": "antiferromagnetic"}, "notes_on_the_results": {"notes": ["The plasma frequency is 4.79 eV in the ab plane and 3.97 along c, with a root mean square of 4.53. On their own k-mesh, these sums have 0.83 states per eV and atom at the Fermi level.", "The resistivity times λ is 8.93 × 10⁻¹⁶ Ω m² in the ab plane and 11.8 along c, with a harmonic mean of 9.71."]}, "run_times": {"this_property": ["r²SCAN single point with band energies, 14 runs (16 atoms, 392 k-points, spin-polarised): from 33 s (bands at 48 k-points) to 2.5 min (bands at 320 k-points) on 16 vCPUs, summing to 18 min.", "BoltzTraP2, band interpolation and Boltzmann transport, 5 runs (16 atoms, 32 bands): from 7 s (48 irreducible k-points) to 26 s (1,521 irreducible k-points) on 4 vCPUs (Intel Xeon), summing to 57 s.", "Together these used 5.0 vCPU-hours."]}}